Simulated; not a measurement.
{"formula": "Rb4Ce3PuS8", "space_group": "R-3m", "property": "relaxed structure and formation energy", "method": {"name": "r²SCAN+rVV10", "program": "dft", "known_error": "On compounds of Pa to Cm in our tests, with or without rVV10, it missed over 50 measured formation enthalpies by 0.07 to 0.08 eV per atom and 147 volumes by 2.2% on average."}, "notes": ["A learned potential took the relaxation's first steps, and DFT finished it. No distortion of lower symmetry was looked for, except any that an order of spins or orbitals brings, so the crystal may be unstable against one.", "The values with spin–orbit coupling rest on a further run, with no atom moved and the spins started along c. All the others leave it out. With Pa to Cm we haven't tested the coupling's effect on the formation energy against measurement, and it can differ much between functionals and between programs.", "The hull is built from a list of measured and predicted phases of these elements, in the same method. Most of those were relaxed by a learned potential and then loosely by DFT, which in a few left the potential's cell as it was.", "In our tests the cohesive energies of Th to Cm missed by up to 1 eV per atom.", "The density takes Pu's mass number as 244.", "A label such as Rb1 counts that element's sites, in the structure's order.", "The formation energy is relative to bcc Rb, fcc Ce, distorted δ-Pu (not its usual form, antiferromagnetic in r²SCAN+rVV10, unlike the real metal) and orthorhombic S₈.", "Our list of phases has no other structure of this formula, so none was compared.", "r²SCAN leaves the 4f electron of trivalent Ce at the Fermi level, which can make an insulator a metal. A partly filled 4f shell has several states in r²SCAN, and a calculation can end in one that is up to 0.1 eV per atom above the lowest.", "A partly filled 5f shell has several states in r²SCAN, and a calculation can end in one that is up to 0.1 eV per atom above the lowest, with another gap and another ranking of the magnetic orders.", "The moments on plutonium are the spins alone, without the orbital moment, which opposes the spin and is usually as large or larger. The real moments on plutonium, and their order, may be quite different, or they may vanish. With five 5f electrons plutonium's real moment is about 1 μB at most, and with six it is zero, so a larger spin here doesn't mean a larger real moment.", "Plutonium has no stable isotope, so this crystal is radioactive.", "Whether the band gap is direct is left open, since the calculated cell is nearly 4 copies of a smaller one, whose bands it folds together. r²SCAN puts the filled 5f levels of plutonium too high and the empty ones too low, so the real gap may be much wider than r²SCAN's.", "r²SCAN+rVV10 can choose the wrong magnetic order, or give one to a crystal that really has none.", "The moment on Ce is the spin alone, without the orbital moment, which opposes the spin and is usually larger."], "caution": "Some of these results are doubtful; see the notes after them.", "values": {"formation_energy_eV_per_atom": -2.084, "energy_above_hull_meV_per_atom": 0, "cohesive_energy_eV_per_atom": 4.88, "band_gap_eV": 0.36, "density_g_per_cm3": 4.47, "volume_Å3_per_atom": 29.31, "magnetic_order": "ferromagnetic", "kind_of_order_is_decided_in_this_method": false, "net_moment_μB_per_formula_unit": 8.0, "formation_energy_with_spin_orbit_eV_per_atom": -2.073, "band_gap_with_spin_orbit_eV": 0.46, "dimensions_of_bonding": 3, "is_polar": false, "nearest_neighbours_Å": {"Pu–S": 2.84, "Ce–S": 2.87, "Rb–S": 3.34}, "neighbours": {"Rb1": "6 S at 3.37 Å [RbS₆ octahedron, angles 79 to 101°]", "Rb2": "6 S at 3.34 Å [RbS₆ octahedron, angles 77 to 103°]", "Ce": "6 S (2 at 2.87 and 4 at 2.88 Å) [CeS₆ octahedron, angles 84 to 96°]", "Pu": "6 S at 2.84 Å [PuS₆ octahedron, angles 85 to 95°]", "S1": "3 Ce at 2.87 Å and 3 Rb at 3.34 Å", "S2": "1 Pu at 2.84 Å, 2 Ce at 2.88 Å and 3 Rb (2 at 3.34 and 1 at 3.37 Å)"}, "lowest_mixture_of_other_formulas": [{"formula": "RbCeS2", "space_group": "R-3m", "share_of_atoms": 0.75, "formation_energy_eV_per_atom": -2.128, "structure_is_from": "the Materials Project"}, {"formula": "RbPuS2", "space_group": "R-3m", "share_of_atoms": 0.25, "formation_energy_eV_per_atom": -1.953, "structure_is_by_analogy": true}], "energy_above_that_mixture_meV_per_atom": 0}, "structure": {"cell": {"a": 8.447, "c": 22.766}, "sites": [["Rb", "3a", 0, 0, 0], ["Rb", "9e", 0.5, 0, 0], ["Ce", "9d", 0.5, 0, 0.5], ["Pu", "3b", 0, 0, 0.5], ["S", "6c", 0, 0, 0.2333], ["S", "18h", 0.1646, 0.8354, 0.5659]], "relaxed_in": "r²SCAN+rVV10", "before_relaxation": {"source": "a calculated one from the Alexandria database", "space_group": "R-3m", "cell": {"a": 8.438, "c": 23.004}, "sites": [["Rb", "3a", 0, 0, 0], ["Rb", "9e", 0.5, 0, 0], ["Ce", "9d", 0.5, 0, 0.5], ["Pu", "3b", 0, 0, 0.5], ["S", "6c", 0, 0, 0.2321], ["S", "18h", 0.1663, 0.8337, 0.5644]]}}, "notes_on_the_results": {"notes": ["Another state ties with parallel spins, which are shown by convention.", "Through its 6 S, Ce shares edges with 4 Ce and 2 Pu. Through its 6 S, Pu shares edges with 6 Ce. That count leaves out Rb.", "The magnetic order is undecided, since the lowest states are too close to rank with confidence.", "A distortion to a lower symmetry strains the crystal by up to 0.2%, which is averaged out in the structure that is given.", "Spin–orbit coupling changes the gap by at most a third, and on average narrows the direct gaps by under a third of the least one, so the bands are taken not to be inverted by it."]}, "run_times": {"relaxation_and_ground_state": ["The learned potential PET-OMat, first guess at the structure, which DFT may not use (16 atoms): 7 s on 4 vCPUs (AMD EPYC).", "r²SCAN+rVV10 single point, 2 runs (16 atoms, spin-polarised): 1.9 min (25 k-points) and 2.0 min (3×3×3 k-mesh, light settings) on 4 vCPUs.", "r²SCAN+rVV10 single point, 22 runs (spin-polarised): from 35 s (16 atoms, 3×3×3 k-mesh, light settings) to 21 min (32 atoms, 49 k-points) on 16 vCPUs, summing to 52 min.", "r²SCAN+rVV10 relaxation, 3 runs (16 atoms, spin-polarised): from 4.5 min (108 k-points, 5 steps) to 5.7 min (48 k-points, 7 steps) on 16 vCPUs (AMD EPYC), summing to 15 min.", "r²SCAN+rVV10 single point with band energies, 3 runs (16 atoms, spin-polarised): from 3.4 min (3×3×3 k-mesh, bands at 12 k-points) to 7.0 min (84 k-points, bands at 104 k-points) on 16 vCPUs (AMD EPYC), summing to 16 min.", "r²SCAN+rVV10+SOC single point with band energies, 2 runs (16 atoms, 3×3×3 k-mesh): 16 min (bands at 12 k-points) and 50 min (with a search for the band edges over many further k-points) on 16 vCPUs (Intel Xeon).", "Together these used 40 vCPU-hours."]}}